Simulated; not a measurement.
{"formula": "KEuVSe4", "space_group": "P2_1/m", "property": "electric field gradients and quadrupole couplings", "method": {"name": "r²SCAN+rVV10", "program": "dft", "known_error": "In our tests on 74 crystals, none a known magnet or with a U, 83 quadrupole couplings lay typically 10% from the measured ones, but small ones can be far off, and in four salts with nearly degenerate d orbitals Fe's Mössbauer splittings were mostly 1.6 to 3 times too large."}, "notes": ["The gradients are for atoms at rest. Vzz is the tensor's principal value of largest size. A coupling is the size of eQVzz/h, for the isotope's tabulated quadrupole moment Q (Stone, IAEA, INDC(NDS)-0833, 2021). A site's number counts its element's sites in the structure's order.", "Spin–orbit coupling is left out, which can move the gradients at and beside Eu. In our tests it moved some heavy elements' by next to nothing, and Bi's in Bi₂Se₃ by over half.", "We haven't compared a gradient at Eu with measurement, so the known error doesn't cover it.", "The gradients are those of the magnetic state, whose order, uneven filling of the orbitals or slight distortion can give a site a gradient or an asymmetry that the structure's symmetry forbids. Where it makes a site's atoms differ, the largest is given. An NQR line leaves out the hyperfine field of that order, which would split it.", "The remaining notes are on the crystal's structure and ground state.", "r²SCAN can make the volume of a compound of divalent Eu 5% too small.", "r²SCAN puts europium's filled 4f states too high, so the real gap may be much wider than r²SCAN's.", "r²SCAN+rVV10 can choose the wrong magnetic order, or give one to a crystal that really has none."], "caution": "Some of these results are doubtful; see the notes after them.", "values": {"sites": {"K": {"Vzz_1e21_V_per_m2": 0.49, "asymmetry": 0.74, "isotope": "39K", "quadrupole_coupling_size_MHz": 0.717, "highest_NQR_line_MHz": 0.39}, "Eu": {"Vzz_1e21_V_per_m2": 7.32, "asymmetry": 0.7, "isotope": "151Eu", "quadrupole_coupling_size_MHz": 160, "highest_NQR_line_MHz": 44.4}, "V": {"Vzz_1e21_V_per_m2": -1.99, "asymmetry": 0.85, "Vzz_axis": "at 31° to its shortest bond (to Se)", "isotope": "51V", "quadrupole_coupling_size_MHz": 2.5, "highest_NQR_line_MHz": 0.494}, "Se1": {"Vzz_1e21_V_per_m2": -2.27, "asymmetry": 0.65}, "Se2": {"Vzz_1e21_V_per_m2": 2.02, "asymmetry": 0.17}, "Se3": {"Vzz_1e21_V_per_m2": 2.74, "asymmetry": 0.92}}}, "structure": {"cell": {"a": 6.796, "b": 6.831, "c": 8.933, "beta": 108.05}, "sites": [["K", "2e", 0.2249, 0.25, 0.4306], ["Eu", "2e", 0.2701, 0.25, 0.9528], ["V", "2e", 0.7072, 0.25, 0.8105], ["Se", "2e", 0.8951, 0.25, 0.0698], ["Se", "2e", 0.9098, 0.25, 0.6504], ["Se", "4f", 0.4848, 0.5092, 0.7608]], "relaxed_in": "r²SCAN+rVV10", "starting_structure": "a calculated one from the Open Quantum Materials Database"}, "ground_state": {"method": "r²SCAN+rVV10", "program": "dft", "energy_above_hull_meV_per_atom": 6, "magnetic_order": "ferromagnetic", "kind_of_order_is_decided_in_this_method": false}, "notes_on_the_results": {"notes": ["By Löwdin's projections, V's d orbitals hold 3.76 electrons, and dxy + dx²−y² − (dxz + dyz)/2 − dz² is −0.07, with z along the axis of Vzz. These counts move charge from anions to cations, so they compare only between sites with like neighbours, and to about 0.03 electron. A positive imbalance makes Vzz more positive, but uneven p orbitals, which aren't counted, often outweigh it.", "Where the asymmetry is near 1, Vzz's sign and axis say little.", "The remaining notes are on the crystal's structure and ground state.", "The magnetic order is undecided, since the lowest states are too close to rank with confidence."]}, "run_times": {"this_property": ["r²SCAN+rVV10 single point with electric field gradients, 2 runs (14 atoms, spin-polarised): 73 s (240 k-points) and 3.7 min (490 k-points) on 16 vCPUs.", "r²SCAN+rVV10 single point (14 atoms, 240 k-points, spin-polarised): 4.0 min on 16 vCPUs (Intel Xeon).", "Together these used 2.4 vCPU-hours."]}}